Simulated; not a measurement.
{"series": "Competing phases: rutile TiO₂ with 1 M for Ti and 1 Ta for Ti in 8 formula units, in the lowest arrangement found, stress-free", "what_changes": "M", "about": "These values are gathered from the members' own records, and the series may have further members that aren't given here. A pair of members is compared in the methods that have both. The methods disagree on it if two put it in opposite orders, each by more than any stated margin, and it's otherwise too close to tell if one is within that margin. Signs are counted likewise. A percentage is null where the mean size is within the margin. Agreement between methods doesn't show that they're right.", "quantities": [{"quantity": "the anatase phase's energy over the rutile one's, in meV per formula unit", "methods_and_checks": ["DFT in VASP at 0 K, in small ordered cells, from structures that the learned potential PET-MAD proposed. Each functional has its own relaxations, but for HSE06, which is on the r²SCAN+rVV10 structures. Of the checks against measurements that bear on such cells, r²SCAN+rVV10 passed none and missed 1, as the members' records say. A doped cell is one arrangement in one shape of cell, either of which can decide the sign of a change. Every method here puts undoped anatase, brookite and α-PbO₂-type TiO₂ below rutile, though all three are measured to lie above it."], "members": [{"member": "Al", "note": "As the cell repeats, its added Al and Ta atoms form endless rows of sites under 4.7 Å apart.", "r²SCAN+rVV10": -2.0, "PBEsol": -57.7, "LDA": -30.2, "HSE06": -88.0}, {"member": "B", "r²SCAN+rVV10": 35.5, "PBEsol": -13.4, "LDA": 14.7, "HSE06": -37.1}, {"member": "Bi", "note": "As the cell repeats, its added Bi and Ta atoms form endless rows of sites under 4.7 Å apart.", "r²SCAN+rVV10": -27.8, "PBEsol": -76.8, "LDA": -53.6, "HSE06": -120.3}, {"member": "Dy", "note": "As the cell repeats, its added Dy and Ta atoms form endless rows of sites under 4.7 Å apart. ", "r²SCAN+rVV10": -13.3, "PBEsol": -69.7, "LDA": -42.9, "HSE06": -104.1}, {"member": "Er", "note": "As the cell repeats, its added Er and Ta atoms form endless rows of sites under 4.7 Å apart. ", "r²SCAN+rVV10": -2.9, "PBEsol": -61.5, "LDA": -33.3, "HSE06": -94.7}, {"member": "Ga", "note": "As the cell repeats, its added Ga and Ta atoms form endless rows of sites under 4.7 Å apart.", "r²SCAN+rVV10": 11.1, "PBEsol": -48.8, "LDA": -20.7, "HSE06": -79.0}, {"member": "Gd", "note": "As the cell repeats, its added Gd and Ta atoms form endless rows of sites under 4.7 Å apart. ", "r²SCAN+rVV10": -25.4, "PBEsol": -79.8, "LDA": -53.6, "HSE06": -115.8}, {"member": "In", "note": "As the cell repeats, its added In and Ta atoms form endless rows of sites under 4.7 Å apart.", "r²SCAN+rVV10": 24.4, "PBEsol": -37.1, "LDA": -9.7, "HSE06": -66.6}, {"member": "La", "note": "As the cell repeats, its added La and Ta atoms form endless rows of sites under 4.7 Å apart. The rutile cell ends in another form in PBEsol than in the LDA, so their values are for different structures, in which some distances differ by about 0.5 Å or more, even at one volume. The rutile cell is partly rebuilt, since in r²SCAN+rVV10, PBEsol and the LDA its framework has 1 bond that the ideal phase lacks.", "r²SCAN+rVV10": -65.2, "PBEsol": -88.1, "LDA": -96.4, "HSE06": -105.1}, {"member": "Lu", "note": "As the cell repeats, its added Lu and Ta atoms form endless rows of sites under 4.7 Å apart.", "r²SCAN+rVV10": 2.8, "PBEsol": -56.2, "LDA": -32.0, "HSE06": -84.1}, {"member": "Nd", "note": "As the cell repeats, its added Nd and Ta atoms form endless rows of sites under 4.7 Å apart. The rutile cell ends in another form in PBEsol than in r²SCAN+rVV10 and the LDA, so their values are for different structures, in which some distances differ by about 0.6 Å or more, even at one volume. The rutile cell is partly rebuilt, since in PBEsol and the LDA its framework has 1 bond that the ideal phase lacks. The functionals end in different forms of the rutile cell, whose framework's bonds number 47 in r²SCAN+rVV10, 45 in PBEsol and 49 in the LDA. ", "r²SCAN+rVV10": -55.4, "PBEsol": -95.4, "LDA": -80.5, "HSE06": -137.2}, {"member": "Sc", "note": "As the cell repeats, its added Sc and Ta atoms form endless rows of sites under 4.7 Å apart.", "r²SCAN+rVV10": -1.6, "PBEsol": -61.1, "LDA": -34.8, "HSE06": -88.9}, {"member": "Y", "note": "As the cell repeats, its added Y and Ta atoms form endless rows of sites under 4.7 Å apart.", "r²SCAN+rVV10": -10.4, "PBEsol": -66.6, "LDA": -39.2, "HSE06": -100.0}], "agreement": {"margin": 1.5, "all methods": {"on_each_member's_sign": {"agree": 9, "disagree": 4}, "on_each_pair's_order": {"agree": 68, "disagree": 5, "too_close_to_tell": 5}}, "PBEsol against r²SCAN+rVV10": {"on_each_member's_sign": {"agree": 9, "disagree": 4}, "on_each_pair's_order": {"agree": 72, "disagree": 2, "too_close_to_tell": 4}, "mean_difference": -52.5, "mean_absolute_difference_as_percent_of_the_mean_size": 245.5, "mean_absolute_difference_in_changes_between_members_as_percent_of_their_mean_size": 32.4}, "LDA against r²SCAN+rVV10": {"on_each_member's_sign": {"agree": 10, "disagree": 3}, "on_each_pair's_order": {"agree": 72, "disagree": 1, "too_close_to_tell": 5}, "mean_difference": -29.4, "mean_absolute_difference_as_percent_of_the_mean_size": 137.5, "mean_absolute_difference_in_changes_between_members_as_percent_of_their_mean_size": 13.9}, "HSE06 against r²SCAN+rVV10": {"on_each_member's_sign": {"agree": 9, "disagree": 4}, "on_each_pair's_order": {"agree": 71, "disagree": 3, "too_close_to_tell": 4}, "mean_difference": -83.9, "mean_absolute_difference_as_percent_of_the_mean_size": 392.6, "mean_absolute_difference_in_changes_between_members_as_percent_of_their_mean_size": 37.1}}}, {"quantity": "the α-PbO₂-type phase's energy over the rutile one's, in meV per formula unit", "methods_and_checks": ["DFT in VASP at 0 K, in small ordered cells, from structures that the learned potential PET-MAD proposed. Each functional has its own relaxations, but for HSE06, which is on the r²SCAN+rVV10 structures. Of the checks against measurements that bear on such cells, r²SCAN+rVV10 passed none and missed 1, as the members' records say. A doped cell is one arrangement in one shape of cell, either of which can decide the sign of a change. Every method here puts undoped anatase, brookite and α-PbO₂-type TiO₂ below rutile, though all three are measured to lie above it."], "members": [{"member": "Al", "note": "As the cell repeats, its added Al and Ta atoms form endless rows of sites under 4.7 Å apart.", "r²SCAN+rVV10": -28.2, "PBEsol": -23.5, "LDA": -32.3, "HSE06": -9.4}, {"member": "B", "r²SCAN+rVV10": 1.3, "PBEsol": 5.5, "LDA": -1.7, "HSE06": 18.5}, {"member": "Bi", "note": "As the cell repeats, its added Bi and Ta atoms form endless rows of sites under 4.7 Å apart. The α-PbO₂-type cell ends in another form in r²SCAN+rVV10 than in PBEsol and the LDA, so their values are for different structures, in which some distances differ by about 0.7 Å or more, even at one volume. The α-PbO₂-type cell is partly rebuilt, since in r²SCAN+rVV10 its framework has 3 bonds that the ideal phase lacks. The α-PbO₂-type cell is partly rebuilt, since in PBEsol and the LDA its framework has 4 bonds that the ideal phase lacks.", "r²SCAN+rVV10": -95.3, "PBEsol": -74.3, "LDA": -119.8, "HSE06": -55.2}, {"member": "Dy", "note": "As the cell repeats, its added Dy and Ta atoms form endless rows of sites under 4.7 Å apart. The α-PbO₂-type cell is partly rebuilt, since its framework has 4 bonds that the ideal phase lacks. ", "r²SCAN+rVV10": -98.0, "PBEsol": -84.9, "LDA": -129.3, "HSE06": -50.6}, {"member": "Er", "note": "As the cell repeats, its added Er and Ta atoms form endless rows of sites under 4.7 Å apart. The α-PbO₂-type cell is partly rebuilt, since its framework has 4 bonds that the ideal phase lacks. ", "r²SCAN+rVV10": -83.2, "PBEsol": -73.1, "LDA": -114.4, "HSE06": -37.0}, {"member": "Ga", "note": "As the cell repeats, its added Ga and Ta atoms form endless rows of sites under 4.7 Å apart.", "r²SCAN+rVV10": -31.5, "PBEsol": -27.1, "LDA": -35.6, "HSE06": -11.6}, {"member": "Gd", "note": "As the cell repeats, its added Gd and Ta atoms form endless rows of sites under 4.7 Å apart. The α-PbO₂-type cell is partly rebuilt, since its framework has 4 bonds that the ideal phase lacks. ", "r²SCAN+rVV10": -119.2, "PBEsol": -103.8, "LDA": -149.5, "HSE06": -66.4}, {"member": "In", "note": "As the cell repeats, its added In and Ta atoms form endless rows of sites under 4.7 Å apart.", "r²SCAN+rVV10": -48.3, "PBEsol": -40.9, "LDA": -50.7, "HSE06": -28.5}, {"member": "La", "note": "As the cell repeats, its added La and Ta atoms form endless rows of sites under 4.7 Å apart. The rutile cell ends in another form in PBEsol than in the LDA, so their values are for different structures, in which some distances differ by about 0.5 Å or more, even at one volume. The rutile cell is partly rebuilt, since in r²SCAN+rVV10, PBEsol and the LDA its framework has 1 bond that the ideal phase lacks. The α-PbO₂-type cell is partly rebuilt, since its framework has 4 bonds that the ideal phase lacks.", "r²SCAN+rVV10": -138.7, "PBEsol": -95.2, "LDA": -173.9, "HSE06": -42.8}, {"member": "Lu", "note": "As the cell repeats, its added Lu and Ta atoms form endless rows of sites under 4.7 Å apart. The α-PbO₂-type cell ends in another form in the LDA than in r²SCAN+rVV10 and PBEsol, so their values are for different structures, in which some distances differ by about 0.7 Å or more, even at one volume. The α-PbO₂-type cell is partly rebuilt, since in the LDA its framework has 4 bonds that the ideal phase lacks. The functionals end in different forms of the α-PbO₂-type cell, whose framework's bonds number 48 in r²SCAN+rVV10, 48 in PBEsol and 52 in the LDA.", "r²SCAN+rVV10": -58.9, "PBEsol": -48.5, "LDA": -84.1, "HSE06": -37.5}, {"member": "Nd", "note": "As the cell repeats, its added Nd and Ta atoms form endless rows of sites under 4.7 Å apart. The rutile cell ends in another form in PBEsol than in r²SCAN+rVV10 and the LDA, so their values are for different structures, in which some distances differ by about 0.6 Å or more, even at one volume. The rutile cell is partly rebuilt, since in PBEsol and the LDA its framework has 1 bond that the ideal phase lacks. The functionals end in different forms of the rutile cell, whose framework's bonds number 47 in r²SCAN+rVV10, 45 in PBEsol and 49 in the LDA. The α-PbO₂-type cell is partly rebuilt, since its framework has 4 bonds that the ideal phase lacks. ", "r²SCAN+rVV10": -150.0, "PBEsol": -121.6, "LDA": -178.1}, {"member": "Sc", "note": "As the cell repeats, its added Sc and Ta atoms form endless rows of sites under 4.7 Å apart.", "r²SCAN+rVV10": -33.6, "PBEsol": -27.1, "LDA": -36.3, "HSE06": -14.8}, {"member": "Y", "note": "As the cell repeats, its added Y and Ta atoms form endless rows of sites under 4.7 Å apart. The α-PbO₂-type cell is partly rebuilt, since its framework has 4 bonds that the ideal phase lacks.", "r²SCAN+rVV10": -94.0, "PBEsol": -79.7, "LDA": -122.5, "HSE06": -43.5}], "agreement": {"margin": 1.5, "all methods": {"on_each_member's_sign": {"agree": 12, "disagree": 1}, "on_each_pair's_order": {"agree": 69, "disagree": 5, "too_close_to_tell": 4}}, "PBEsol against r²SCAN+rVV10": {"on_each_member's_sign": {"agree": 12, "disagree": 0, "too_close_to_tell": 1}, "on_each_pair's_order": {"agree": 74, "disagree": 1, "too_close_to_tell": 3}, "mean_difference": 14.1, "mean_absolute_difference_as_percent_of_the_mean_size": 18.7, "mean_absolute_difference_in_changes_between_members_as_percent_of_their_mean_size": 21.8}, "LDA against r²SCAN+rVV10": {"on_each_member's_sign": {"agree": 12, "disagree": 0, "too_close_to_tell": 1}, "on_each_pair's_order": {"agree": 76, "disagree": 0, "too_close_to_tell": 2}, "mean_difference": -19.3, "mean_absolute_difference_as_percent_of_the_mean_size": 25.6, "mean_absolute_difference_in_changes_between_members_as_percent_of_their_mean_size": 27.4}, "HSE06 against r²SCAN+rVV10": {"on_each_member's_sign": {"agree": 11, "disagree": 0, "too_close_to_tell": 1}, "on_each_pair's_order": {"agree": 59, "disagree": 4, "too_close_to_tell": 3}, "mean_difference": 37.4, "mean_absolute_difference_as_percent_of_the_mean_size": 54.1, "mean_absolute_difference_in_changes_between_members_as_percent_of_their_mean_size": 49.5}}}]}